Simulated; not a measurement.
{"material": "amorphous SiO₂/largely crystalline HfO₂ with an oxide layer of 75% Al and 25% Ac", "family": "dipole layers between amorphous silica and largely crystalline hafnia", "design": {"dopant": "Ac", "codopant": "Al", "share": 75}, "added_cations_1e14_per_cm2": {"Ac": 1.81, "Al": 5.44}, "method": "Learned potentials made this structure. NEP89 quenched the two films, and PET-MAD relaxed them, and then, with every mass set to 25 u, melted the middle of the stack at 5000 K, held it at 3200 K for 4.5 ps, cooled it to 1400 K in 9 ps and then to 100 K, and relaxed it. r²SCAN at 500 eV (PAW, Γ point, dipole correction) then relaxed it for up to 12 steps, towards 0.12 eV/Å. Atoms tagged 0 stayed where the potentials put them, and those tagged 2 moved as one body. The undoped stacks' and crystalline oxides' values were calculated beforehand in the DFT code, with the same PAW files. A threshold shift is the vacuum step of a blank, which is the same stack with a layer of HfO₂, less this stack's.", "check_against_measurements": "This method missed its check: for six elements, differences between mean shifts were 0.32 V off, where 0.25 was allowed and predicting no change gives 0.44. That supports a large change's direction, and not its size. The other quantities are unchecked. No measured shift was compared for Ac. Measured with Al alone, in other stacks: +40 mV for each 10¹⁴/cm² (Suarez-Segovia et al., IEEE Electron Device Letters), and +0.12 V for 0.56 nm of its oxide (Zheng et al., IEEE Transactions on Electron Devices, 2022).", "limits": "There is no silicon channel, gate metal or fixed charge, and the layer was put at the interface by hand. The potentials have no explicit long-range electrostatics. PET-MAD's energies favour large dipoles more than r²SCAN's do, so it probably exaggerates differences between layers. The slab's free faces can set its gap. The melt's height is fixed by an assumed volume for each oxide, which the added thickness mostly repeats.", "note": "This is one small glass. Its step scatters from glass to glass by 0.6 to 1.2 V, depending on the layer, so only the mean of many is a prediction. A state's shares are as the DFT code divides it among the atoms, and another division would give other shares.", "zero_of_the_shifts": "The blank only adds HfO₂ to HfO₂, which should shift nothing, yet its vacuum step lies 0.26 ± 0.05 V from that of the stack with no layer, for an unknown cause. So the zero of these shifts is unsure by about that much, and those from the blank were mostly more negative than the measured ones. This layer's mean shift is negative from the blank and positive from the stack with no layer, so the calculation doesn't show which way it moves a threshold.", "threshold_shift_of_all_cells_V": {"mean": -0.082, "standard_error": 0.082, "cells": 128, "mean_from_the_stack_with_no_layer": 0.183}, "r2SCAN": {"vacuum_step_hafnia_less_silica_eV": -1.314, "slab_gap_eV": 4.338, "highest_filled_state_shares": {"O": 0.92, "Si": 0.01, "Hf": 0.01, "Ac": 0.05, "Al": 0.01}, "lowest_empty_state_shares": {"O": 0.4, "Si": 0.0, "Hf": 0.59, "Ac": 0.0, "Al": 0.01}, "threshold_shift_V": 0.398, "largest_force_left_eV_per_angstrom": 0.2, "dopants": {"Ac": {"effective_coordination_number": 5.87, "oxygen_bond_angstrom": 2.567, "share_of_its_oxygens_on_Si": 0.67, "share_of_its_oxygens_on_Hf": 0.25}, "Al": {"effective_coordination_number": 4.29, "oxygen_bond_angstrom": 1.813, "share_of_its_oxygens_on_Si": 0.48, "share_of_its_oxygens_on_Hf": 0.48}}, "Si_O_Si_bridges": 40, "oxygens_on_one_Si": 16, "O_O_bonds": 0}, "structure_from_the_learned_potentials": {"cell_angstrom": [10.5, 10.5, 29.0], "elements": "O O O O O O O O O O Si O O Si O Si O Si Si Si O O Si O Si Si O O O O O O O O O Si Si Si Si O O O O Si Si Si Si O O O O O O Si O Si Si Si O Si Si O O O Si O O O O O O O O O Hf O O Hf O O O O Hf Hf O Hf Hf O O O O O O O Hf Hf Hf O O O Hf O O O O Hf O O O O O Hf Hf O O O O Hf O O O Hf Hf O O Hf Hf O O O Hf O Hf O O Hf Hf O Hf O Hf O O O O O Ac O Al O O O O Ac O O O O Al O Al Al Al Al", "tags": "11111101011001100110110011000111111010000000110010101101010001010100000021221212222211112112111112211221111222121222221121212211222221111121221111111111111111111111", "positions_angstrom": [[7.842, 8.79, 12.508], [3.457, 6.63, 13.229], [8.713, 9.791, 10.357], [0.727, 0.599, 10.448], [9.735, 5.356, 11.222], [0.376, 4.873, 13.496], [4.453, 9.65, 6.819], [4.706, 3.644, 15.824], [8.537, 1.467, 6.37], [8.406, 7.248, 10.326], [3.346, 5.68, 11.925], [7.376, 3.233, 5.057], [0.946, 4.693, 7.059], [3.619, 2.653, 12.528], [5.866, 0.191, 10.697], [6.876, 3.673, 8.981], [5.668, 2.308, 6.582], [5.898, 0.623, 12.285], [1.343, 2.152, 10.449], [7.638, 4.477, 6.098], [7.507, 4.724, 10.024], [6.984, 2.122, 9.432], [7.037, 1.801, 5.842], [3.736, 7.984, 8.878], [7.865, 5.516, 15.598], [10.096, 10.222, 9.608], [4.227, 7.091, 6.471], [0.634, 2.072, 6.651], [2.06, 8.692, 6.952], [6.188, 1.592, 16.592], [3.9, 4.236, 12.361], [4.346, 6.32, 10.798], [2.674, 5.5, 15.816], [1.84, 5.451, 11.372], [1.442, 10.288, 15.417], [10.15, 5.696, 7.083], [0.225, 0.95, 15.357], [1.544, 3.213, 7.388], [5.978, 0.838, 9.23], [6.539, 0.26, 5.466], [0.088, 8.867, 8.785], [5.784, 6.479, 8.448], [7.687, 3.846, 7.596], [4.573, 2.698, 7.708], [7.738, 8.578, 10.886], [5.016, 7.268, 9.67], [0.469, 8.68, 7.203], [9.09, 5.178, 5.958], [6.133, 8.185, 10.495], [5.279, 3.87, 8.623], [5.191, 9.968, 13.202], [10.352, 9.984, 6.427], [0.45, 3.122, 11.4], [6.09, 3.244, 16.483], [9.738, 0.863, 8.557], [0.501, 4.664, 11.906], [5.798, 6.813, 6.84], [8.788, 5.738, 10.004], [4.536, 1.378, 8.664], [9.944, 0.983, 6.957], [3.575, 8.362, 7.289], [5.074, 1.994, 12.424], [6.461, 5.6, 6.012], [3.055, 2.342, 14.023], [6.073, 9.755, 6.682], [2.754, 2.079, 11.26], [9.519, 5.755, 8.576], [6.605, 8.215, 6.53], [3.15, 3.108, 7.048], [6.627, 10.364, 8.098], [1.504, 2.949, 8.976], [10.481, 7.232, 6.686], [4.581, 1.29, 22.125], [2.856, 10.385, 20.337], [1.078, 8.011, 23.515], [1.076, 9.265, 21.932], [4.586, 10.347, 18.267], [6.327, 5.426, 22.414], [9.825, 3.431, 18.542], [1.081, 6.539, 22.127], [6.327, 4.051, 23.885], [8.074, 9.267, 21.932], [9.828, 5.428, 22.415], [4.58, 2.759, 23.516], [4.108, 8.231, 15.102], [1.023, 4.24, 19.619], [9.842, 1.384, 18.654], [9.808, 5.16, 20.351], [8.078, 6.542, 22.125], [7.934, 5.731, 18.424], [7.932, 2.137, 19.494], [1.081, 4.013, 21.935], [7.828, 8.138, 17.807], [6.309, 10.433, 20.271], [2.79, 6.258, 17.804], [1.109, 9.119, 19.822], [2.669, 3.393, 15.841], [2.83, 1.612, 23.942], [2.828, 4.052, 23.893], [1.224, 2.224, 19.527], [8.14, 4.141, 19.718], [9.823, 1.613, 23.942], [2.83, 6.863, 23.943], [6.18, 7.913, 19.554], [6.326, 4.977, 20.343], [4.514, 9.05, 19.819], [0.862, 5.988, 18.399], [6.328, 9.303, 23.89], [8.078, 1.294, 22.116], [4.578, 6.541, 22.123], [2.807, 7.974, 19.367], [9.826, 0.177, 22.416], [4.607, 4.31, 19.592], [6.327, 6.86, 23.942], [9.828, 6.862, 23.941], [4.584, 9.266, 21.93], [4.575, 4.014, 21.934], [2.828, 0.177, 22.415], [2.237, 7.839, 16.697], [6.185, 3.542, 18.13], [1.077, 1.289, 22.132], [2.81, 1.269, 18.754], [4.58, 8.011, 23.514], [1.137, 10.459, 18.385], [2.828, 9.304, 23.884], [8.078, 2.761, 23.511], [6.229, 1.356, 18.654], [7.959, 0.019, 18.22], [8.078, 4.019, 21.929], [6.333, 1.61, 23.939], [8.077, 8.011, 23.516], [9.826, 4.054, 23.886], [6.33, 0.174, 22.414], [2.85, 5.162, 20.257], [9.452, 5.724, 16.137], [9.577, 6.823, 17.96], [7.95, 9.139, 19.738], [9.829, 8.074, 19.586], [1.078, 2.762, 23.519], [2.665, 4.084, 18.019], [2.829, 5.424, 22.419], [9.823, 9.304, 23.887], [9.767, 0.04, 20.255], [4.797, 6.024, 18.262], [8.276, 6.104, 14.111], [9.96, 8.478, 16.713], [4.133, 0.127, 15.372], [4.482, 2.262, 19.493], [8.314, 10.245, 13.664], [7.356, 0.918, 12.854], [0.895, 7.395, 14.567], [7.642, 9.49, 15.154], [9.68, 0.687, 16.658], [6.005, 7.688, 13.849], [0.85, 2.424, 15.573], [7.368, 3.979, 15.756], [3.092, 1.677, 16.862], [6.68, 6.478, 16.178], [10.12, 6.109, 14.438], [9.842, 0.464, 14.092], [0.956, 8.664, 15.861], [8.495, 9.583, 16.706], [6.494, 6.79, 18.041], [2.765, 7.014, 14.849]]}, "structure_after_r2SCAN": {"cell_angstrom": [10.5, 10.5, 29.0], "elements": "O O O O O O O O O O Si O O Si O Si O Si Si Si O O Si O Si Si O O O O O O O O O Si Si Si Si O O O O Si Si Si Si O O O O O O Si O Si Si Si O Si Si O O O Si O O O O O O O O O Hf O O Hf O O O O Hf Hf O Hf Hf O O O O O O O Hf Hf Hf O O O Hf O O O O Hf O O O O O Hf Hf O O O O Hf O O O Hf Hf O O Hf Hf O O O Hf O Hf O O Hf Hf O Hf O Hf O O O O O Ac O Al O O O O Ac O O O O Al O Al Al Al Al", "tags": "11111101011001100110110011000111111010000000110010101101010001010100000021221212222211112112111112211221111222121222221121212211222221111121221111111111111111111111", "positions_angstrom": [[7.798, 8.65, 12.434], [3.404, 6.181, 13.188], [8.666, 9.761, 10.303], [0.761, 0.488, 10.396], [9.842, 5.274, 11.154], [0.325, 4.616, 13.429], [4.453, 9.65, 6.819], [4.49, 3.322, 15.54], [8.537, 1.467, 6.37], [8.431, 7.18, 10.339], [3.43, 5.399, 11.789], [7.376, 3.233, 5.057], [0.946, 4.693, 7.059], [3.542, 2.573, 12.369], [5.714, 0.203, 10.67], [6.876, 3.673, 8.981], [5.668, 2.308, 6.582], [5.696, 0.367, 12.287], [1.336, 2.044, 10.369], [7.638, 4.477, 6.098], [7.528, 4.693, 10.041], [6.983, 2.117, 9.437], [7.037, 1.801, 5.842], [3.736, 7.984, 8.878], [7.683, 5.148, 15.336], [10.07, 10.194, 9.594], [4.227, 7.091, 6.471], [0.634, 2.072, 6.651], [2.06, 8.692, 6.952], [5.976, 1.259, 16.328], [4.238, 3.99, 11.935], [4.369, 6.329, 10.803], [2.44, 5.23, 15.687], [1.928, 5.076, 11.291], [1.228, 9.986, 15.21], [10.15, 5.696, 7.083], [0.026, 0.649, 15.164], [1.544, 3.213, 7.388], [5.978, 0.838, 9.23], [6.539, 0.26, 5.466], [0.088, 8.867, 8.785], [5.784, 6.479, 8.448], [7.687, 3.846, 7.596], [4.573, 2.698, 7.708], [7.739, 8.515, 10.829], [5.01, 7.268, 9.648], [0.469, 8.68, 7.203], [9.09, 5.178, 5.958], [6.147, 8.19, 10.404], [5.279, 3.87, 8.623], [5.1, 9.54, 12.996], [10.352, 9.984, 6.427], [0.381, 2.912, 11.341], [5.865, 2.911, 16.204], [9.738, 0.863, 8.557], [0.518, 4.438, 11.854], [5.798, 6.813, 6.84], [8.826, 5.682, 10.011], [4.536, 1.378, 8.664], [9.944, 0.983, 6.957], [3.575, 8.362, 7.289], [4.669, 1.516, 12.797], [6.461, 5.6, 6.012], [2.591, 2.731, 13.647], [6.073, 9.755, 6.682], [2.793, 1.966, 11.064], [9.519, 5.755, 8.576], [6.605, 8.215, 6.53], [3.15, 3.108, 7.048], [6.627, 10.364, 8.098], [1.504, 2.949, 8.976], [10.481, 7.232, 6.686], [4.286, 0.93, 21.832], [2.582, 10.061, 20.044], [0.784, 7.652, 23.222], [0.781, 8.906, 21.639], [4.318, 10.0, 17.961], [6.032, 5.067, 22.122], [9.541, 3.095, 18.285], [0.786, 6.18, 21.834], [6.032, 3.692, 23.592], [7.78, 8.908, 21.639], [9.533, 5.069, 22.122], [4.285, 2.4, 23.224], [4.006, 7.868, 14.961], [0.748, 3.893, 19.344], [9.584, 1.057, 18.381], [9.512, 4.842, 20.05], [7.783, 6.183, 21.832], [7.648, 5.381, 18.165], [7.652, 1.79, 19.227], [0.787, 3.654, 21.642], [7.58, 7.776, 17.552], [6.015, 10.087, 19.989], [2.543, 5.976, 17.634], [0.829, 8.801, 19.537], [2.42, 3.154, 15.605], [2.535, 1.252, 23.65], [2.533, 3.693, 23.6], [0.967, 1.887, 19.206], [7.838, 3.789, 19.442], [9.529, 1.254, 23.649], [2.535, 6.504, 23.65], [5.897, 7.583, 19.261], [6.03, 4.621, 20.063], [4.24, 8.723, 19.534], [0.609, 5.634, 18.141], [6.033, 8.944, 23.597], [7.784, 0.935, 21.823], [4.284, 6.182, 21.83], [2.533, 7.638, 19.152], [9.531, -0.182, 22.123], [4.306, 3.949, 19.296], [6.032, 6.501, 23.649], [9.533, 6.503, 23.648], [4.29, 8.907, 21.637], [4.281, 3.655, 21.641], [2.533, -0.182, 22.122], [2.066, 7.579, 16.519], [5.93, 3.202, 17.855], [0.782, 0.93, 21.839], [2.556, 0.936, 18.416], [4.285, 7.652, 23.222], [0.891, 10.113, 18.088], [2.534, 8.945, 23.591], [7.783, 2.402, 23.218], [5.967, 1.018, 18.376], [7.706, -0.338, 17.974], [7.784, 3.66, 21.636], [6.038, 1.251, 23.646], [7.783, 7.652, 23.223], [9.532, 3.695, 23.593], [6.036, -0.185, 22.121], [2.57, 4.852, 19.995], [9.245, 5.391, 15.931], [9.313, 6.445, 17.762], [7.663, 8.778, 19.465], [9.551, 7.74, 19.357], [0.783, 2.403, 23.226], [2.47, 3.753, 17.831], [2.534, 5.065, 22.126], [9.528, 8.945, 23.594], [9.521, -0.287, 19.978], [4.556, 5.693, 17.992], [8.14, 5.748, 13.866], [9.76, 8.13, 16.54], [4.023, -0.264, 15.173], [4.222, 1.902, 19.21], [8.102, 10.045, 13.575], [7.12, 0.765, 12.864], [0.736, 7.124, 14.391], [7.424, 9.201, 14.994], [9.446, 0.336, 16.431], [5.873, 7.305, 13.575], [0.616, 2.116, 15.45], [7.18, 3.611, 15.502], [2.894, 1.379, 16.552], [6.484, 6.101, 15.898], [9.966, 5.841, 14.268], [9.66, 0.232, 13.876], [0.761, 8.373, 15.694], [8.29, 9.223, 16.503], [6.234, 6.434, 17.743], [2.624, 6.72, 14.721]]}, "run_times": ["melt and quench of 2 cells with the learned potential PET-MAD, 64 runs (164 atoms): 2,962 to 7,570 s each on 4 vCPUs (AMD EPYC).", "r²SCAN relaxation, 128 runs (164 atoms): 256 to 1,338 s each on 16 vCPUs (AMD EPYC, Intel Xeon).", "HSE06 single point, 4 runs (164 atoms): 573 to 1,251 s each on 16 vCPUs (AMD EPYC, Intel Xeon)."]}